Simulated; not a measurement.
{"formula": "Cs2Pb2Te2Se", "space_group": "C2/m", "property": "effective masses", "method": {"name": "r²SCAN+rVV10 without spin–orbit coupling or phonons, as the bare bands' conductivity masses, averaged over each edge's carriers at 300 K", "program": "The DFT code and BoltzTraP2 26.3.1", "known_error": "Without spin–orbit coupling, masses in compounds of Tl, Pb, Bi, Po or At can be far off, and in our tests on two lead chalcogenides were about four times the measured ones or more."}, "notes": ["A carrier's mass is the harmonic mean over directions.", "The distance to the next band is the least at one k-point, among the states within 0.1 eV of the edge.", "Spin–orbit coupling on its heavy atoms can change the masses markedly.", "Coordinates of k are in the reciprocal axes of the conventional cell.", "The remaining notes are on the crystal's structure and ground state.", "Without spin–orbit coupling, the gap in r²SCAN+rVV10 of a compound of Pb, Bi or Po can be far wider than the real one, as it is in PbTe and Bi₂Te₃.", "With spin–orbit coupling a gap in r²SCAN+rVV10 is usually too narrow, so it needn't be nearer the real one than the gap without."], "values": {"electron_mass_mₑ": 0.69, "electron_masses_by_direction_mₑ": {"along a": 0.41, "normal to the ab plane": 0.79, "along b": 1.6}, "electron_density_of_states_mass_mₑ": 1.4, "effective_density_of_conduction_states_at_300_K_per_cm3": 4e+19, "conduction_bottom_at": "near k = (0.56, 0, −0.64)", "distance_to_the_next_conduction_band_eV": 0.7, "hole_mass_mₑ": 0.68, "hole_masses_by_direction_mₑ": {"along b": 0.34, "at 8° from a": 0.97, "at 8° from the normal to the ab plane": 2.2}, "hole_density_of_states_mass_mₑ": 1.4, "effective_density_of_valence_states_at_300_K_per_cm3": 4.2e+19, "valence_top_at": "near k = (0, 0.58, 0)", "distance_to_the_next_valence_band_eV": 0.94}, "structure": {"cell": {"a": 15.085, "b": 5.712, "c": 8.272, "beta": 121.92}, "sites": [["Cs", "4i", 0.45, 0, 0.6924], ["Pb", "4i", 0.2084, 0, 0.1061], ["Te", "4i", 0.1863, 0, 0.7163], ["Se", "2a", 0, 0, 0]], "relaxed_in": "r²SCAN+rVV10", "starting_structure": "a calculated one from the Alexandria database"}, "ground_state": {"method": "r²SCAN+rVV10", "program": "dft", "energy_above_hull_meV_per_atom": 55, "magnetic_order": "none"}, "run_times": {"this_property": ["r²SCAN+rVV10 single point with band energies, 6 runs (7 atoms, 72 k-points): from 6 s (bands at 64 k-points) to 16 s (bands at 320 k-points) on 16 vCPUs (Intel Xeon), summing to 67 s.", "r²SCAN+rVV10 single point with band energies (7 atoms, 72 k-points, bands at 1 k-point): 6 s on 4 vCPUs (AMD EPYC).", "BoltzTraP2, band interpolation and Boltzmann transport (7 atoms, 2 bands, 617 irreducible k-points): 34 s on 4 vCPUs (AMD EPYC).", "Together these used 21 vCPU-minutes."]}}